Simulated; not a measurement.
{"formula": "C4H5GdN2O7S", "space_group": "P2_1/c", "property": "one free layer's structure and bands, and the energy to peel it off the crystal", "method": {"name": "r²SCAN+rVV10, with HSE06 for the gap that is marked so", "program": "dft", "known_error": "Layers with moments or a Hubbard U are all but untested against measurement, and in our tests of r²SCAN+rVV10 on others its exfoliation energies lay within the wide scatter of measurements for three crystals and 35% under the one measurement for a fourth, the gaps of 11 monolayers were on average a fifth narrower than tunnelling spectra give on a substrate (which itself narrows them), and the ionisation energies of three dichalcogenides were within 0.15 eV of the usual values on a substrate, so that with the narrow gaps their affinities came out 0.4 to 0.6 eV too large, while wide-gap BN's ionisation energy was 1.5 eV too small. Those tests were all without HSE06."}, "notes": ["The layers touch through hydrogen atoms and may be held by hydrogen bonds, which hold none of the crystals in our tests.", "X lies along the layer's a, and Y along its b.", "The layer's values leave out spin–orbit coupling.", "The free layer keeps the order of spins that it has within the crystal, and no other was tried.", "The shortest contact between the crystal's layers is O–H.", "The layer was relaxed with about 14 Å of vacuum between its images, keeping its symmetry, and wasn't tested for distortions or unstable vibrations. Its cell is converged to about 0.3% by its stress, with any steps made between relaxations in fixed cells.", "The space group and the ground state are the bulk crystal's, as are the sizes of the errors in the later notes, though their warnings about the method hold for the layer too.", "The remaining notes are on the crystal's structure and ground state.", "The gap in r²SCAN+rVV10 is typically 20 to 30% too narrow, by our tests.", "r²SCAN+rVV10 can choose the wrong magnetic order, or give one to a crystal that really has none."], "caution": "Some of these results are doubtful; see the notes after them.", "structure": {"free_layer": {"layer_group_in_its_standard_setting": "p2_1/b11", "cell": {"a": 6.443, "b": 12.134, "gamma": 90.0}, "columns": ["element", "x", "y", "height_Å", "moment_within_its_sphere_μB"], "atoms": [["Gd", 0.132, 0.0629, -1.695, 6.88], ["Gd", 0.368, 0.5629, -1.695, 6.88], ["Gd", 0.632, 0.4371, 1.695, 6.88], ["Gd", 0.868, 0.9371, 1.695, 6.88], ["C", 0.0466, 0.3699, -5.0, 0.0], ["C", 0.4534, 0.8699, -5.0, 0.0], ["C", 0.1212, 0.5475, -4.888, 0.0], ["C", 0.3788, 0.0475, -4.888, 0.0], ["C", 0.1871, 0.3897, -4.003, 0.0], ["C", 0.3129, 0.8897, -4.003, 0.0], ["C", 0.2413, 0.8173, -2.911, 0.0], ["C", 0.2587, 0.3173, -2.911, 0.0], ["C", 0.7413, 0.6827, 2.911, 0.0], ["C", 0.7587, 0.1827, 2.911, 0.0], ["C", 0.6871, 0.1103, 4.003, 0.0], ["C", 0.8129, 0.6103, 4.003, 0.0], ["C", 0.6212, 0.9525, 4.888, 0.0], ["C", 0.8788, 0.4525, 4.888, 0.0], ["C", 0.5466, 0.1301, 5.0, 0.0], ["C", 0.9534, 0.6301, 5.0, 0.0], ["O", 0.2126, 0.2169, -2.988, 0.0], ["O", 0.2874, 0.7169, -2.988, 0.0], ["O", 0.6976, 0.5382, -2.815, 0.0], ["O", 0.8024, 0.0382, -2.815, 0.0], ["O", 0.1438, 0.8636, -1.973, 0.0], ["O", 0.3562, 0.3636, -1.973, 0.0], ["O", 0.6222, 0.8774, -1.914, 0.0], ["O", 0.8778, 0.3774, -1.914, 0.0], ["O", 0.009, 0.5611, -1.464, 0.0], ["O", 0.491, 0.0611, -1.464, 0.0], ["O", 0.6814, 0.5028, -0.508, -0.01], ["O", 0.8186, 0.0028, -0.508, -0.01], ["O", 0.0413, 0.2157, -0.356, 0.0], ["O", 0.4587, 0.7157, -0.356, 0.0], ["O", 0.5413, 0.2843, 0.356, 0.0], ["O", 0.9587, 0.7843, 0.356, 0.0], ["O", 0.1814, 0.9972, 0.508, -0.01], ["O", 0.3186, 0.4972, 0.508, -0.01], ["O", 0.509, 0.9389, 1.464, 0.0], ["O", 0.991, 0.4389, 1.464, 0.0], ["O", 0.1222, 0.6226, 1.914, 0.0], ["O", 0.3778, 0.1226, 1.914, 0.0], ["O", 0.6438, 0.6364, 1.973, 0.0], ["O", 0.8562, 0.1364, 1.973, 0.0], ["O", 0.1976, 0.9618, 2.815, 0.0], ["O", 0.3024, 0.4618, 2.815, 0.0], ["O", 0.7126, 0.2831, 2.988, 0.0], ["O", 0.7874, 0.7831, 2.988, 0.0], ["N", 0.0081, 0.471, -5.56, 0.0], ["N", 0.4919, 0.971, -5.56, 0.0], ["N", 0.2322, 0.5002, -3.953, 0.0], ["N", 0.2678, 0.0002, -3.953, 0.0], ["N", 0.7322, 0.9998, 3.953, 0.0], ["N", 0.7678, 0.4998, 3.953, 0.0], ["N", 0.5081, 0.029, 5.56, 0.0], ["N", 0.9919, 0.529, 5.56, 0.0], ["H", 0.601, 0.9874, -6.251, 0.0], ["H", 0.899, 0.4874, -6.251, 0.0], ["H", 0.5348, 0.7961, -5.284, 0.0], ["H", 0.9653, 0.2961, -5.284, 0.0], ["H", 0.1147, 0.6348, -5.08, 0.0], ["H", 0.3853, 0.1348, -5.08, 0.0], ["H", 0.5201, 0.7814, -0.767, 0.0], ["H", 0.9799, 0.2814, -0.767, 0.0], ["H", 0.0303, 0.7978, -0.492, 0.0], ["H", 0.4697, 0.2978, -0.492, 0.0], ["H", 0.5303, 0.7022, 0.492, 0.0], ["H", 0.9697, 0.2022, 0.492, 0.0], ["H", 0.0201, 0.7186, 0.767, 0.0], ["H", 0.4799, 0.2186, 0.767, 0.0], ["H", 0.6147, 0.8652, 5.08, 0.0], ["H", 0.8853, 0.3652, 5.08, 0.0], ["H", 0.0347, 0.7039, 5.284, 0.0], ["H", 0.4652, 0.2039, 5.284, 0.0], ["H", 0.101, 0.5126, 6.251, 0.0], ["H", 0.399, 0.0126, 6.251, 0.0], ["S", 0.6761, 0.9922, -1.7, 0.0], ["S", 0.8239, 0.4922, -1.7, 0.0], ["S", 0.1761, 0.5078, 1.7, 0.0], ["S", 0.3239, 0.0078, 1.7, 0.0]], "relaxed_in": "r²SCAN+rVV10"}, "bulk_crystal": {"cell": {"a": 11.104, "b": 6.478, "c": 12.109, "beta": 107.8}, "sites": [["Gd", "4e", 0.1615, 0.1366, 0.1065], ["C", "4e", 0.2767, 0.2236, 0.8917], ["C", "4e", 0.391, 0.2341, 0.9918], ["C", "4e", 0.4838, 0.7375, 0.9986], ["C", "4e", 0.4927, 0.2277, 0.1745], ["O", "4e", 0.0415, 0.0196, 0.226], ["O", "4e", 0.0514, 0.6807, 0.5104], ["O", "4e", 0.1331, 0.0075, 0.6007], ["O", "4e", 0.178, 0.1562, 0.9121], ["O", "4e", 0.1978, 0.6203, 0.9394], ["O", "4e", 0.2638, 0.7001, 0.6256], ["O", "4e", 0.2824, 0.2194, 0.2942], ["N", "4e", 0.3782, 0.2124, 0.1007], ["N", "4e", 0.4215, 0.7435, 0.8828], ["H", "4e", 0.0365, 0.0593, 0.8085], ["H", "4e", 0.0807, 0.5273, 0.8055], ["H", "4e", 0.327, 0.7236, 0.8474], ["H", "4e", 0.433, 0.7177, 0.0605], ["H", "4e", 0.4826, 0.7203, 0.2328], ["S", "4e", 0.1632, 0.6758, 0.0423]], "relaxed_in": "r²SCAN+rVV10", "starting_structure": "a measured one from the Crystallography Open Database"}}, "values": {"exfoliation_energy_meV_per_Å2": 53.4, "exfoliation_energy_meV_per_atom": 52, "exfoliation_energy_without_relaxing_the_layer_meV_per_Å2": 67.2, "layer_band_gap_eV": 4.4, "layer_gap_is_direct": null, "layer_least_direct_gap_within_one_spin_eV": 4.42, "layer_least_direct_gap_at": "Γ", "layer_band_gap_hse06_eV": 4.78, "layer_ionisation_energy_eV": 4.61, "layer_electron_affinity_eV": 0.21, "layer_magnetic_order": "ferromagnetic", "layer_net_moment_μB_per_formula_unit": 7.0, "layer_thickness_between_outermost_nuclei_Å": 12.5, "layer_strain_when_freed_percent": {"least": -0.5, "greatest": 0.2}, "layer_spacing_in_the_crystal_Å": 10.57, "shortest_contact_between_layers_Å": 2.17}, "ground_state": {"method": "r²SCAN+rVV10", "program": "dft", "energy_above_hull_meV_per_atom": 96, "magnetic_order": "ferromagnetic", "kind_of_order_is_decided_in_this_method": false}, "notes_on_the_results": {"notes": ["The layer changes its shape when it's freed, with atoms moving by up to 2.3 Å.", "The layer's gap comes out indirect, with its valence top at a point 0.8 of the way from Γ to X and its conduction bottom at Γ, but by under 0.1 eV, too little for the method to settle.", "In HSE06, by the DFT code, at the same positions and without spin–orbit coupling, the layer's gap is 4.78 eV. The crystal's gap in HSE06 is 4.82 eV.", "The lowest empty level lies so near the vacuum's that it may be a diffuse state, which spreads out from the layer's faces. Its depth, and so the gap and the affinity, can depend much on the functional.", "The remaining notes are on the crystal's structure and ground state.", "The magnetic order is undecided, since the lowest states are too close to rank with confidence."]}, "run_times": {"this_property": ["r²SCAN+rVV10 single point, 5 runs (80 atoms, spin-polarised): from 28 s (24 k-points) to 67 s (8 k-points, cell with vacuum) on 16 vCPUs, summing to 3.8 min.", "r²SCAN+rVV10 relaxation in a fixed cell, 4 runs (80 atoms, 8 k-points, spin-polarised, cell with vacuum): from 98 s (8 steps) to 6.0 min (21 steps) on 16 vCPUs, summing to 14 min.", "r²SCAN+rVV10 single point with band energies, 2 runs (80 atoms, 8 k-points, spin-polarised, cell with vacuum): 80 s (bands at 19 k-points) and 2.9 min (bands at 36 k-points) on 16 vCPUs (AMD EPYC).", "HSE06 single point with band energies, 2 runs (80 atoms, spin-polarised): 44 s (9 k-points, bands at 1 k-point) and 2.5 min (4 k-points, bands at 2 k-points, cell with vacuum) on 32 vCPUs (AMD EPYC).", "PBEsol+U single point (80 atoms, 4 k-points, spin-polarised, cell with vacuum): 14 s on 16 vCPUs (AMD EPYC).", "HSE06 single point (80 atoms, 4 k-points, spin-polarised, cell with vacuum): 2.6 min on 32 vCPUs (Intel Xeon).", "Together these used 9.1 vCPU-hours."]}}